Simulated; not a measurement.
{"formula": "V2O3", "space_group": "P-1", "property": "relaxed structure and formation energy", "method": {"name": "r²SCAN+U (U = 1 eV on V)", "program": "dft", "known_error": "On oxides and halides with a U in our tests, it missed measured formation enthalpies by 0.03 eV per atom and volumes by 1% on average. Its competing phases and elements may have used any of our builds. Put on one zero, their energies agreed within 0.13 meV per atom in nine of ten, but about one magnetic run in fifty ended in another state."}, "notes": ["A learned potential took the relaxation's first steps, and DFT finished it. No distortion of lower symmetry was looked for, except any that an order of spins or orbitals brings, so the crystal may be unstable against one.", "The hull is built from a list of measured and predicted phases of these elements, in the same method. Most of those were relaxed by a learned potential and then loosely by DFT, which in a few left the potential's cell as it was.", "The energies of the metals with a U, and of O₂, F₂ and Cl₂, each have a shift that is fitted to measured formation enthalpies.", "A label such as V1 counts that element's sites, in the structure's order.", "The formation energy is relative to V's fitted energy and O₂'s fitted energy.", "Its gap is called direct or indirect in the zone of the magnetic cell, which is twice as large as the crystal's primitive cell and folds its bands.", "In our tests on oxides, the gap in r²SCAN with a U missed measured ones by 0.5 eV on average, and was about as often too wide as too narrow.", "r²SCAN+U can choose the wrong magnetic order, or give one to a crystal that really has none.", "With a U, an order of the d orbitals can distort a crystal far more than it really does."], "caution": "Some of these results are doubtful; see the notes after them.", "structure": {"cell": {"a": 5.074, "b": 5.084, "c": 5.579, "alpha": 90.75, "beta": 116.88, "gamma": 119.15}, "sites": [["V", "1a", 0, 0, 0], ["V", "1g", 0, 0.5, 0.5], ["V", "2i", 0.3848, 0.1937, 0.5726], ["O", "2i", 0.1048, 0.8895, 0.7237], ["O", "2i", 0.1737, 0.7894, 0.275], ["O", "2i", 0.4922, 0.6044, 0.7204]], "relaxed_in": "r²SCAN+U (U = 1 eV on V)", "before_relaxation": {"source": "a calculated one from the Alexandria database", "space_group": "R-3", "cell": {"a": 5.199, "c": 14.509}, "sites": [["V", "3a", 0, 0, 0], ["V", "3b", 0, 0, 0.5], ["V", "6c", 0, 0, 0.1936], ["O", "18f", 0.0164, 0.3094, 0.093]]}}, "values": {"formation_energy_eV_per_atom": -2.454, "energy_above_hull_meV_per_atom": 62, "band_gap_eV": 0.99, "gap_is_direct": false, "least_direct_gap_eV": 1.03, "density_g_per_cm3": 4.65, "volume_Å3_per_atom": 10.7, "magnetic_order": "antiferromagnetic", "kind_of_order_is_decided_in_this_method": true, "net_moment_μB_per_formula_unit": 0.0, "dimensions_of_bonding": 3, "is_polar": false, "nearest_neighbours_Å": {"V–O": 1.94}, "neighbours": {"V1": "6 O (4 at 2.00 and 2 at 2.09 Å) [VO₆ octahedron, angles 82 to 98°]", "V2": "6 O (2 at 1.99, 2 at 2.02 and 2 at 2.07 Å) [VO₆ octahedron, angles 85 to 95°]", "V3": "6 O at 1.94 to 2.11 Å [VO₆ octahedron, angles 79 to 109°]", "O1": "4 V (1 at 2.00, 2 at 2.02 and 1 at 2.08 Å)", "O2": "4 V (1 at 1.96, 1 at 2.00 and 2 at 2.07 Å)", "O3": "4 V at 1.94 to 2.11 Å"}, "shortest_distances_of_other_pairs_Å": {"V–V": 2.72}, "lowest_mixture_of_other_formulas": [{"formula": "V3O5", "space_group": "P-1", "share_of_atoms": 0.533, "formation_energy_eV_per_atom": -2.519, "structure_is_from": "the Materials Project"}, {"formula": "V3O4", "space_group": "I4_1md", "share_of_atoms": 0.467, "formation_energy_eV_per_atom": -2.413, "structure_is_by_analogy": true}], "energy_above_that_mixture_meV_per_atom": 15}, "measured": ["Measured on V2O3 (monoclinic, antiferromagnetic insulator, C2/c): band gap 0.75 eV (single crystal, optical conductivity).", "Measured on V2O3 (C2/c): band gap 0.6 eV (at an unstated temperature).", "Measured on V2O3 (R-3c): density 4.87 g/cm³ (293 K).", "Measured on V2O3 (rhombohedral, R-3c): density 4.82 g/cm³.", "Measured on V2O3 (corundum, R-3c): density 4.87 g/cm³ (given as specific gravity).", "Measured on V2O3 (R-3c): formation enthalpy -290 kcal/mol (298 K).", "Measured on V2O3 (Al2O3 type, R-3c): formation enthalpy -1238 kJ/mol.", "Measured on V2O3 (R-3c): formation enthalpy -1228 kJ/mol (298 K).", "Measured on V2O3 (monoclinic, C2/c): optical gap 0.66 eV (low-temperature insulating phase).", "Measured on V2O3 (R-3c): volume 9.91 Å³/atom (diffraction).", "Measured on V2O3 (R-3c): volume 9.88 Å³/atom (diffraction)."], "notes_on_the_results": {"notes": ["The crystal's relaxation began in space group R-3 with 10 atoms in the primitive cell, and didn't keep that symmetry.", "Through its 6 O, V1 shares faces with 2 V, and corners with 12 V (V–O–V 125 to 138°). Through its 6 O, V2 shares edges with 6 V, and corners with 6 V (V–O–V 137 to 138°). Through its 6 O, V3 shares a face with 1 V, edges with 6 V, and corners with 3 V (V–O–V 125 to 128°).", "The crystal lies 62 meV per atom above another structure of this formula, a measured one (COD 1532125) in space group C2/c. That structure has a formation energy of −2.517 eV per atom and 10.1 Å³ per atom, and is listed with 10 atoms in its primitive cell. On its own mesh of k-points, that structure's gap is 0.8 eV in r²SCAN+U (a full calculation may find another magnetic order, and a gap that differs by about 1 eV).", "Against the structure on which the magnetic orders were first compared, the lowest one's relaxation strains the crystal by up to 1.1% and shifts atoms by up to 0.05 Å.", "Occupations of the d shells' natural orbitals, out of 1 for each spin, with U = 1 eV on V: V1, majority 0.98, 0.94, 0.29, 0.21, 0.16 and minority 0.23, 0.19, 0.12, 0.07, 0.06; V2, majority 0.97, 0.96, 0.27, 0.22, 0.17 and minority 0.23, 0.20, 0.10, 0.09, 0.08; V3, majority 0.97, 0.95, 0.27, 0.23, 0.17 and minority 0.23, 0.21, 0.11, 0.09, 0.08.", "The electrons with a U may settle in several states, and this is the lowest that a search found in this cell. The orbitals with a U have less symmetry than the starting structure, and the atoms were free to follow."]}, "run_times": {"relaxation_and_ground_state": ["The learned potential PET-OMat, first guess at the structure, which DFT may not use (10 atoms): 7 s on 4 vCPUs (AMD EPYC).", "r²SCAN+U single point, 13 runs (spin-polarised): from 9 s (10 atoms, 98 k-points) to 19 s (10 atoms, 100 k-points) on 4 vCPUs (AMD EPYC), summing to 3.1 min.", "r²SCAN+U single point, 15 runs (spin-polarised): from 12 s (20 atoms, 196 k-points, light settings) to 98 s (20 atoms, 400 k-points) on 16 vCPUs (AMD EPYC), summing to 7.7 min.", "r²SCAN+U search for the lowest filling of the orbitals, 3 runs (spin-polarised, light settings): from 20 s (20 atoms, 12 k-points) to 42 s (10 atoms, 3×3×3 k-mesh) on 4 vCPUs (AMD EPYC), summing to 85 s.", "r²SCAN+U relaxation, 7 runs (spin-polarised): from 12 s (10 atoms, 196 k-points, 7 steps) to 73 s (20 atoms, 90 k-points, 18 steps) on 16 vCPUs (AMD EPYC), summing to 4.7 min.", "r²SCAN+U single point (10 atoms, 320 k-points, light settings): 15 s on 4 vCPUs (AMD EPYC).", "r²SCAN+U single point with band energies, 2 runs (20 atoms, 400 k-points, spin-polarised): 34 s (bands at 23 k-points) and 63 s (bands at 305 k-points) on 16 vCPUs (AMD EPYC).", "Together these used 4.0 vCPU-hours."]}}